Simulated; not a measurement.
{"material": "amorphous SiO₂/largely crystalline HfO₂ with an oxide layer of 75% Y and 25% Lu", "family": "dipole layers between amorphous silica and largely crystalline hafnia", "design": {"dopant": "Y", "codopant": "Lu", "share": 25}, "added_cations_1e14_per_cm2": {"Lu": 1.81, "Y": 5.44}, "method": "Learned potentials made this structure. NEP89 quenched the two films, and PET-MAD relaxed them, and then, with every mass set to 25 u, melted the middle of the stack at 5000 K, held it at 3200 K for 4.5 ps, cooled it to 1400 K in 9 ps and then to 100 K, and relaxed it. r²SCAN at 500 eV (PAW, Γ point, dipole correction) then relaxed it for up to 12 steps, towards 0.12 eV/Å. Atoms tagged 0 stayed where the potentials put them, and those tagged 2 moved as one body. The undoped stacks' and crystalline oxides' values were calculated beforehand in the DFT code, with the same PAW files. A threshold shift is the vacuum step of a blank, which is the same stack with a layer of HfO₂, less this stack's.", "check_against_measurements": "This method missed its check: for six elements, differences between mean shifts were 0.32 V off, where 0.25 was allowed and predicting no change gives 0.44. That supports a large change's direction, and not its size. The other quantities are unchecked. No measured shift was compared for Lu. Measured with Y alone, in other stacks: −0.14 V for 0.1 nm of its oxide, and −0.22 V for 0.7 nm (Zheng et al., IEEE Transactions on Electron Devices, 2022).", "limits": "There is no silicon channel, gate metal or fixed charge, and the layer was put at the interface by hand. The potentials have no explicit long-range electrostatics. PET-MAD's energies favour large dipoles more than r²SCAN's do, so it probably exaggerates differences between layers. The slab's free faces can set its gap. The melt's height is fixed by an assumed volume for each oxide, which the added thickness mostly repeats.", "note": "This is one small glass. Its step scatters from glass to glass by 0.6 to 1.2 V, depending on the layer, so only the mean of many is a prediction. A state's shares are as the DFT code divides it among the atoms, and another division would give other shares.", "zero_of_the_shifts": "The blank only adds HfO₂ to HfO₂, which should shift nothing, yet its vacuum step lies 0.26 ± 0.05 V from that of the stack with no layer, for an unknown cause. So the zero of these shifts is unsure by about that much, and those from the blank were mostly more negative than the measured ones.", "threshold_shift_of_all_cells_V": {"mean": -0.288, "standard_error": 0.077, "cells": 128, "mean_from_the_stack_with_no_layer": -0.024}, "r2SCAN": {"vacuum_step_hafnia_less_silica_eV": -1.512, "slab_gap_eV": 4.027, "highest_filled_state_shares": {"O": 0.89, "Si": 0.02, "Hf": 0.01, "Lu": 0.07, "Y": 0.02}, "lowest_empty_state_shares": {"O": 0.39, "Si": 0.0, "Hf": 0.61, "Lu": 0.0, "Y": 0.0}, "threshold_shift_V": -0.114, "largest_force_left_eV_per_angstrom": 0.732, "dopants": {"Lu": {"effective_coordination_number": 4.99, "oxygen_bond_angstrom": 2.208, "share_of_its_oxygens_on_Si": 0.67, "share_of_its_oxygens_on_Hf": 0.33}, "Y": {"effective_coordination_number": 5.07, "oxygen_bond_angstrom": 2.258, "share_of_its_oxygens_on_Si": 0.68, "share_of_its_oxygens_on_Hf": 0.32}}, "Si_O_Si_bridges": 38, "oxygens_on_one_Si": 20, "O_O_bonds": 0}, "structure_from_the_learned_potentials": {"cell_angstrom": [10.5, 10.5, 29.0], "elements": "O Si O O O O O O O O O O O Si Si Si O O Si Si O O O O Si Si O Si Si O Si O Si O O O O Si O Si Si O O O Si O O O O O Si O O O O O O O Si O Si O Si O O Si Si Si Si O O O O Hf O O O Hf O O O Hf O O Hf O O Hf Hf O O Hf O O O O Hf O O O O Hf Hf O Hf O Hf Hf O Hf O O O Hf O O Hf O O Hf O O O Hf Hf O Hf O O O O Hf Hf O O Hf O O O O O Hf O O Lu Lu O O Y O O O Y Y O Y O Y O Y O O O O", "tags": "10011000111011110011001000001110011011000111110101101001111000011100110012112122211122112221111112212122222121121222112122112111221221122111222111111111111111111111", "positions_angstrom": [[8.988, 8.196, 12.765], [8.002, 7.991, 6.062], [7.133, 3.147, 7.433], [10.294, 3.582, 12.62], [10.418, 8.287, 16.3], [8.863, 3.274, 5.525], [6.727, 7.056, 5.676], [1.797, 2.548, 8.512], [10.069, 6.101, 11.52], [3.968, 2.74, 16.177], [5.111, 4.065, 14.15], [3.029, 1.208, 6.598], [5.578, 6.822, 12.358], [6.079, 1.132, 11.038], [9.698, 4.505, 11.339], [4.037, 7.3, 15.289], [7.755, 9.486, 5.401], [6.931, 1.698, 5.176], [4.515, 2.65, 14.617], [2.268, 9.316, 11.709], [6.109, 5.636, 7.808], [7.339, 0.576, 7.537], [8.11, 4.248, 11.28], [2.779, 5.827, 8.414], [5.842, 5.8, 6.221], [6.678, 1.872, 8.304], [9.803, 2.257, 7.981], [6.895, 0.259, 5.978], [4.42, 9.237, 9.634], [3.194, 6.553, 11.146], [9.07, 7.454, 16.6], [10.271, 7.116, 8.193], [10.006, 3.238, 6.663], [1.893, 0.307, 12.181], [5.646, 1.492, 14.398], [5.298, 10.439, 5.98], [5.162, 5.368, 10.034], [7.114, 1.028, 13.871], [10.113, 4.796, 7.108], [2.876, 5.554, 6.814], [8.895, 7.682, 8.852], [7.017, 1.799, 9.868], [3.585, 8.749, 12.518], [5.304, 10.317, 10.478], [9.981, 7.738, 11.599], [0.374, 1.611, 10.532], [8.03, 8.326, 7.647], [2.948, 4.056, 10.546], [1.516, 6.285, 6.229], [5.072, 2.288, 11.552], [3.982, 7.165, 12.455], [4.183, 9.732, 8.146], [7.068, 0.67, 12.24], [0.881, 2.665, 6.013], [4.234, 6.1, 6.09], [9.44, 8.422, 10.176], [3.388, 6.695, 13.911], [2.901, 9.248, 10.193], [3.43, 5.443, 9.956], [3.01, 3.944, 6.621], [10.464, 6.344, 6.77], [6.355, 4.455, 5.406], [4.367, 0.51, 7.184], [7.683, 6.702, 9.526], [10.419, 4.049, 9.923], [6.108, 6.464, 9.203], [2.219, 2.569, 6.932], [7.271, 3.165, 5.82], [0.304, 2.6, 9.275], [5.254, 7.844, 9.43], [9.401, 7.14, 5.763], [5.075, 1.674, 8.086], [5.267, 9.451, 18.66], [9.148, 10.027, 23.396], [2.413, 9.485, 18.587], [0.41, 9.924, 20.129], [5.648, 8.564, 22.002], [9.15, 5.768, 19.727], [2.148, 0.787, 21.816], [2.149, 3.312, 22.004], [7.399, 0.821, 23.772], [7.076, 8.414, 18.541], [9.17, 4.529, 18.104], [7.408, 5.286, 13.772], [7.398, 7.445, 22.292], [3.897, 6.071, 23.763], [5.731, 6.977, 18.114], [3.94, 3.096, 18.286], [2.149, 10.029, 23.397], [3.9, 8.879, 23.823], [9.146, 0.781, 21.813], [5.817, 0.649, 19.693], [7.448, 1.943, 20.152], [9.716, 10.009, 18.014], [7.539, 9.969, 19.725], [7.375, 7.191, 20.16], [7.45, 3.253, 18.262], [3.899, 0.821, 23.767], [2.149, 8.562, 22.005], [7.7, 10.228, 14.59], [5.649, 6.038, 21.811], [2.188, 5.658, 19.697], [3.898, 2.196, 22.296], [9.148, 3.307, 22.007], [5.649, 4.78, 23.392], [7.395, 3.631, 23.822], [3.897, 7.448, 22.294], [0.322, 3.328, 18.247], [7.397, 8.879, 23.819], [3.781, 7.969, 17.956], [3.865, 1.635, 19.967], [0.4, 3.628, 23.822], [7.368, 4.655, 19.832], [5.649, 10.03, 23.396], [9.15, 8.558, 22.004], [0.396, 6.069, 23.772], [9.235, 0.65, 19.646], [3.895, 7.082, 20.05], [9.152, 6.031, 21.811], [1.997, 0.647, 19.663], [2.143, 6.036, 21.813], [3.899, 3.63, 23.822], [9.156, 7.225, 18.245], [0.55, 8.51, 18.617], [0.398, 7.442, 22.297], [1.966, 7.013, 18.206], [5.585, 5.686, 19.712], [5.772, 1.878, 18.176], [0.399, 8.878, 23.824], [7.398, 6.072, 23.764], [0.39, 4.675, 19.9], [2.148, 4.78, 23.395], [7.397, 2.194, 22.297], [0.335, 7.208, 20.188], [2.212, 4.217, 18.187], [0.399, 2.193, 22.296], [5.648, 3.313, 22.002], [7.418, 3.624, 16.286], [5.543, 4.379, 18.017], [0.416, 1.995, 20.054], [5.651, 0.787, 21.815], [9.149, 4.779, 23.396], [0.396, 0.819, 23.768], [0.224, 0.782, 14.648], [7.315, 7.377, 13.74], [9.372, 10.217, 15.896], [8.621, 6.274, 15.653], [0.325, 3.369, 16.165], [6.194, 4.53, 12.138], [0.968, 8.365, 11.828], [3.118, 2.324, 13.816], [8.266, 2.182, 13.881], [10.034, 1.329, 12.579], [1.79, 1.92, 15.633], [1.964, 1.706, 17.908], [5.946, 5.231, 15.897], [7.832, 8.555, 16.646], [9.002, 4.078, 14.853], [5.663, 7.338, 15.057], [2.848, 2.221, 11.584], [9.107, 1.981, 18.097], [3.553, 8.647, 16.054], [3.913, 6.213, 16.497], [3.941, 4.465, 19.949]]}, "structure_after_r2SCAN": {"cell_angstrom": [10.5, 10.5, 29.0], "elements": "O Si O O O O O O O O O O O Si Si Si O O Si Si O O O O Si Si O Si Si O Si O Si O O O O Si O Si Si O O O Si O O O O O Si O O O O O O O Si O Si O Si O O Si Si Si Si O O O O Hf O O O Hf O O O Hf O O Hf O O Hf Hf O O Hf O O O O Hf O O O O Hf Hf O Hf O Hf Hf O Hf O O O Hf O O Hf O O Hf O O O Hf Hf O Hf O O O O Hf Hf O O Hf O O O O O Hf O O Lu Lu O O Y O O O Y Y O Y O Y O Y O O O O", "tags": "10011000111011110011001000001110011011000111110101101001111000011100110012112122211122112221111112212122222121121222112122112111221221122111222111111111111111111111", "positions_angstrom": [[9.042, 8.192, 12.79], [8.002, 7.991, 6.062], [7.133, 3.147, 7.433], [10.253, 3.391, 12.528], [10.721, 8.081, 16.146], [8.863, 3.274, 5.525], [6.727, 7.056, 5.676], [1.797, 2.548, 8.512], [10.021, 6.02, 11.517], [3.963, 2.344, 15.936], [5.112, 3.889, 14.034], [3.029, 1.208, 6.598], [5.538, 6.807, 12.259], [6.104, 1.085, 11.004], [9.677, 4.412, 11.336], [3.915, 7.05, 15.116], [7.755, 9.486, 5.401], [6.931, 1.698, 5.176], [4.533, 2.443, 14.405], [2.241, 9.219, 11.671], [6.109, 5.636, 7.808], [7.339, 0.576, 7.537], [8.084, 4.188, 11.306], [2.779, 5.827, 8.414], [5.842, 5.8, 6.221], [6.678, 1.872, 8.304], [9.803, 2.257, 7.981], [6.895, 0.259, 5.978], [4.402, 9.205, 9.618], [3.161, 6.527, 11.043], [9.578, 6.906, 16.123], [10.271, 7.116, 8.193], [10.006, 3.238, 6.663], [1.863, 0.218, 12.099], [5.685, 1.306, 14.217], [5.298, 10.439, 5.98], [5.163, 5.34, 10.009], [7.121, 0.729, 13.759], [10.113, 4.796, 7.108], [2.876, 5.554, 6.814], [8.895, 7.682, 8.852], [7.06, 1.732, 9.847], [3.538, 8.667, 12.516], [5.186, 10.352, 10.471], [9.967, 7.655, 11.602], [0.389, 1.499, 10.429], [8.03, 8.326, 7.647], [2.981, 3.993, 10.502], [1.516, 6.285, 6.229], [5.162, 2.281, 11.524], [3.936, 7.087, 12.361], [4.183, 9.732, 8.146], [7.086, 0.453, 12.123], [0.881, 2.665, 6.013], [4.234, 6.1, 6.09], [9.42, 8.399, 10.198], [3.3, 6.461, 13.729], [2.879, 9.168, 10.161], [3.44, 5.388, 9.914], [3.01, 3.944, 6.621], [10.464, 6.344, 6.77], [6.355, 4.455, 5.406], [4.367, 0.51, 7.184], [7.689, 6.685, 9.516], [10.406, 3.995, 9.92], [6.11, 6.45, 9.206], [2.219, 2.569, 6.932], [7.271, 3.165, 5.82], [0.305, 2.569, 9.254], [5.28, 7.846, 9.428], [9.401, 7.14, 5.763], [5.075, 1.674, 8.086], [5.512, 9.015, 18.185], [9.245, 9.557, 23.036], [2.601, 8.987, 18.478], [0.425, 9.516, 19.595], [5.745, 8.094, 21.643], [9.295, 5.274, 19.358], [2.245, 0.317, 21.456], [2.246, 2.842, 21.645], [7.495, 0.351, 23.412], [7.397, 7.998, 18.189], [9.311, 3.966, 17.798], [7.375, 5.389, 13.876], [7.494, 6.975, 21.933], [3.993, 5.602, 23.404], [6.026, 6.545, 17.748], [4.087, 2.665, 17.976], [2.245, 9.559, 23.038], [3.996, 8.41, 23.464], [9.243, 0.311, 21.453], [5.886, 0.174, 19.329], [7.523, 1.475, 19.788], [9.189, 9.283, 17.775], [7.515, 9.447, 19.649], [7.569, 6.75, 19.778], [7.537, 2.812, 17.868], [3.995, 0.351, 23.408], [2.245, 8.092, 21.645], [7.468, 9.848, 14.501], [5.746, 5.568, 21.451], [2.305, 5.153, 19.357], [3.995, 1.726, 21.937], [9.245, 2.837, 21.648], [5.745, 4.311, 23.033], [7.492, 3.161, 23.463], [3.993, 6.978, 21.934], [0.446, 2.786, 17.908], [7.494, 8.409, 23.46], [3.958, 7.596, 17.728], [3.958, 1.191, 19.622], [0.496, 3.158, 23.463], [7.485, 4.196, 19.466], [5.746, 9.56, 23.036], [9.246, 8.088, 21.645], [0.492, 5.599, 23.413], [9.204, 0.162, 19.296], [4.071, 6.656, 19.694], [9.248, 5.561, 21.452], [2.072, 0.197, 19.331], [2.239, 5.566, 21.454], [3.996, 3.161, 23.462], [9.373, 6.654, 17.777], [0.685, 8.009, 18.285], [0.494, 6.972, 21.938], [2.086, 6.561, 17.957], [5.74, 5.261, 19.347], [5.885, 1.421, 17.813], [0.496, 8.408, 23.464], [7.494, 5.602, 23.404], [0.519, 4.202, 19.568], [2.244, 4.31, 23.036], [7.494, 1.724, 21.938], [0.376, 6.757, 19.85], [2.314, 3.689, 17.884], [0.495, 1.723, 21.937], [5.745, 2.844, 21.642], [7.496, 3.424, 15.996], [5.629, 3.953, 17.693], [0.454, 1.529, 19.717], [5.748, 0.318, 21.456], [9.245, 4.309, 23.036], [0.493, 0.349, 23.408], [0.227, 0.258, 14.409], [7.202, 7.53, 13.694], [9.301, 9.798, 15.629], [9.906, 5.66, 15.249], [0.455, 2.757, 15.856], [6.204, 4.559, 12.163], [0.97, 8.248, 11.789], [3.171, 2.094, 13.569], [8.403, 1.706, 13.861], [10.098, 1.038, 12.426], [1.896, 1.3, 15.3], [1.956, 1.126, 17.553], [6.04, 5.1, 15.689], [8.142, 7.682, 15.865], [9.23, 3.707, 14.68], [5.516, 7.277, 14.927], [2.942, 2.074, 11.366], [9.15, 1.388, 17.652], [3.324, 8.331, 15.915], [3.968, 5.928, 16.307], [4.07, 4.043, 19.623]]}, "run_times": ["melt and quench of 2 cells with the learned potential PET-MAD, 64 runs (164 atoms): 2,551 to 5,134 s each on 4 vCPUs (AMD EPYC, Intel Xeon).", "r²SCAN relaxation, 128 runs (164 atoms): 140 to 786 s each on 16 vCPUs (AMD EPYC, Intel Xeon).", "HSE06 single point, 4 runs (164 atoms): 558 to 772 s each on 16 vCPUs (AMD EPYC)."]}